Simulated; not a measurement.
{"title": "Selective deposition: HfCpCl₃ [trichloro(cyclopentadienyl)hafnium] on a layer of the inhibitor AcOH [acetic acid] on amorphous HfO₂ with 6.7 OH per nm²", "layer": {"each_molecule_binds_by": "AcOH + OH* → C₂H₃O₂* + H₂O", "note": "The layer is taken as given here, whether or not it would form and last at a process's temperature."}, "notation": "A star marks what is bound to the surface, and an inhibitor's group is written as its formula in square brackets.", "series": [{"series": "Selective deposition: HfCpCl₃ [trichloro(cyclopentadienyl)hafnium] on a layer of AcOH [acetic acid] on each surface", "what_changes": "the surface"}, {"series": "Selective deposition: each precursor on a layer of AcOH [acetic acid] on amorphous HfO₂ with 6.7 OH per nm²", "what_changes": "the precursor"}, {"series": "Selective deposition: HfCpCl₃ [trichloro(cyclopentadienyl)hafnium] on a layer of each inhibitor on amorphous HfO₂ with 6.7 OH per nm²", "what_changes": "the inhibitor"}], "method": {"slab": "The slab was cut from a glass that the learned potential PET-MAD-S 1.6 quenched from the melt, and that r²SCAN+rVV10 relaxed to zero stress. Its lower part is held, and carries three split water molecules. That potential placed the water, and annealed the slab, and r²SCAN+rVV10 then chose among several forms. Learned potentials proposed the layer's packing. For this record DFT relaxed all but the 49 held atoms of the slab's 145 (Hf₂₈C₁₆H₃₀O₇₁), in a periodic cell of 11.05 by 10.82 Å at 92° (1.19 nm²) that is 32.5 Å high. Those atoms and that height are the full layer's.", "dft": "Plane-wave PAW DFT, with a cutoff of 540 eV (around which the plane waves fade out), the Γ point alone, Gaussian smearing of 0.01 eV and a dipole correction. Each gas is one molecule in a box, at the same cutoff. Structures were converged on r²SCAN+rVV10's own forces, to 0.05 eV/Å, or at worst 0.1, unless a doubt says otherwise, by our optimiser, in which a learned potential only chooses the next point. Each energy is then a single point with a search for lower electronic states, magnetic ones included. The values in HSE06-D3(BJ), optB88-vdW, rev-vdW-DF2 and ωB97M-V are such single points on r²SCAN+rVV10's structures, and not those methods' own minima or saddles.", "search": "The structures were proposed by the potential PET-MAD (PET-MAD-S 1.6, learned from r²SCAN without spin), with D3(BJ) added. For binding, the whole precursor was dropped on the layer from up to 32 starts, and the lowest were briefly annealed with the layer. A reaction's own start counts as bound too, unless the potential's way in to it has a hump that would hinder it. A lower start behind such a hump is noted, or listed as a reaction if it binds by over 1.8 eV. Each search's energies count from the lowest, in DFT, of a few forms of the layer alone, among them any lower one that it had itself made. These reactions were searched, unless a note says otherwise: the sort that is fastest on the clean face and up to two others, at the roomiest places that the layer leaves, and the likeliest of a few sorts of attack on the inhibitor. For each, the precursor was lowered into the layer from up to 32 starts, held with its bonds half made, and annealed. The lowest structures were climbed to saddles, or scanned along those bonds. Where the top was low, the precursor was also drawn back out by stages, to look for a higher point on its way in. DFT then converged the best path's top and its products, but didn't follow the path between them. A saddle has a negative curvature in DFT along the reacting bonds, and may have soft unstable motions besides. Where none was reached, the top is a structure that springs held, without the springs' energy, which can lie above or below the true saddle. Where the way in has a top too, the values are for the one whose free energy at 500 K is estimated to be higher, and each rate takes whichever is higher by its own method and temperature. One search or more was repeated with springs that keep the face's reacting atoms or the attacked inhibitor in place, as its first path had strayed. That can also bar a real path, such as one that pulls an atom out of the face. A second learned potential also annealed some of the best structures, and its structure is used where DFT found that clearly lower. A lower pose or path, or another reaction altogether, may exist.", "states": "All of these are r²SCAN+rVV10's, unless a key names another method. An atom's number is its place in the cell, and a bonded neighbour is any atom within about 1.3 times the sum of the covalent radii, which at a saddle can be a mere contact. Energies count from the surface before the step, with any arriving gas far away. A slab's gap and edges are those of the whole thin slab at its k-points, surface states and underside included, so they aren't the material's own. The dipole is the whole cell's, and is positive where its positive end is on top. The room above a site is the mean distance to the inhibitors' nearest heavy atom from points 1.5, 3 and 4.5 Å above it, each counted up to 6 Å. Positions are those of the precursor and the atoms that hold it, with the vacuum along +z.", "rates": "Rates are by transition-state theory, from each named method's energies on r²SCAN+rVV10's structures, with a value for each temperature. The spread is the range of the methods' logarithms. rev-vdW-DF2 and optB88-vdW are close kin, so their agreement shows little. Gases are ideal, with their translation, rigid rotation, symmetry number and spin. Calculated vibrations are r²SCAN+rVV10's harmonic ones, of the whole molecule and of the surface's light atoms that it engages. A small imaginary one counts as real, and any under 50 cm⁻¹ is raised to that. Estimated vibrations come from a rule of ours, which turns a gas's rigid motions into soft vibrations and is fitted to calculated ones, so their prefactors are only typical ones. On 919 calculated states, most of them outside that fit, it misses the free energy's thermal part by 12% on average (about 13-fold in a rate at 280 °C), and by far more with bulky ligands, so it's shifted to match a like calculated state where there is one. For a bulky precursor that is bonded or reacting on an insulator's layer, that shift instead comes from fits of ours to how tightly its structure is held, made on about 4,000 calculated states. With each face left out in turn, they miss those states' thermal part by 5% on average (about threefold in a rate at 250 °C). They're less sure in the most crowded states, and at a top that is no saddle. Every site is taken to cover 0.2 nm², to match the calculated one, to ignore its neighbours and to trap each molecule that strikes it while it's empty. Desorption follows from that by detailed balance. “At once” marks a constant over kT/h, about 10¹³ s⁻¹, where this theory fails and no spread is given. A reaction's rate is how fast an unreacted site is converted for good, if that were its only reaction. A product can fall back until its by-product leaves, or until a further step uses it up, which is assumed to take a second. Only the time that a site spends unreacted is counted, so a rate can exceed that step's. The rate includes the wait for a molecule, so it can't exceed the collisions, and methods that all reach that limit may still differ on the barrier. Tunnelling, other conformers and a weakly bound molecule's free gliding are left out, so the spread isn't the whole error. These are single steps on an ideal face, and not rates of growth."}, "known_errors": ["This method's transition states missed our check against measurements: r²SCAN+rVV10 put 18 of 19, mostly of small molecules on silicon and metals, lower against the gas than experiments do, and was off by 0.38 eV on average (76% of their mean size, or 3.7 decades in a rate at 250 °C), and rev-vdW-DF2 by 0.30 eV (59%). A second check judged r²SCAN+rVV10's mean errors by pass marks that we fixed beforehand. Its measurements are mostly of small molecules, and its desorptions mostly of weakly bound ones, near 200 K. The 55 free-energy barriers to desorption from metals were 22% off, mostly too high, which passes, but is no better than guessing one value for all (rev-vdW-DF2 was 30% off, mostly too low, and misses). Without Au and Ag r²SCAN+rVV10's error is 32%, which would miss. The 31 on bare oxides and graphite were 18% off, which passes (rev-vdW-DF2 was 29% off, and misses). The 20 prefactors of desorption were 1.5 decades off, mostly too high, which only just passes, but is no better than guessing one value for all. The 16 free-energy barriers to a first reaction on metals were 26% off, mostly too low, which misses (rev-vdW-DF2 was 26% off, mostly too low, and misses). The 14 free-energy barriers to a layer's decomposition on metals were 51% off, mostly too high, which misses, and is no better than guessing one value for all (rev-vdW-DF2 was 50% off, and misses). The worst was four times too high, in a perfect layer that left its fragments no free site, and 3 more layers gave no value. The 10 chances that a precursor reacts at a collision were 4.2 decades off, too high in 8, which misses, and is no better than guessing one value for all (rev-vdW-DF2 was 4.0 decades off, too high in 8, and misses). About half of those references are our estimates from the dose that saturates a face, whereas the calculation is for its best site. The 12 chances that H₂ or CH₄ reacts at a collision with a metal were 1.6 decades off, too high in 12, which passes (rev-vdW-DF2 was 1.0 decades off, too high in 10, and passes). The 43 full layers' densities were 27% off, which misses. On metals the outcome was right for 42 of 43 molecules that react on heating, and 18 of 27 that leave whole, which misses. Another 5 of its slowest cases hadn't ended. No rate was checked for a precursor of Mo, Ru or Hf, on a native oxide, or for any precursor on a layer.", "The layer is one packing in a small periodic cell, on an ideal slab, and a missing molecule repeats in every cell. A real layer has a range of gaps, and boundaries and dirt, and can spread aside to make room. A co-reactant can also change it, as by hydrolysing a silane's remaining ligands. So these numbers don't say whether a real film grows. No barrier in a layer has been checked against a measurement.", "Forty cases on layers were searched again, from another seed and with twice the effort. In r²SCAN+rVV10, 76 bound states moved by 0.06 eV on average (5% of the binding), and three were lower by 0.2 to 0.9 eV. 126 reactions' tops moved by 0.15 eV (13% of their mean distance from the gas's level): 12 were lower by 0.2 to 1.3 eV, and 14 higher by 0.2 to 1.0. So the fastest rate at 250 °C moved over a hundredfold on 17 of 75 faces. Both searches share their potentials and their rules for sites, and can miss the same path.", "Outside the rates, energies are electronic ones, extrapolated to no smearing, with no zero-point, thermal or entropy terms and no spin–orbit coupling. They hold for this slab and coverage, and the slab's size wasn't varied for this case.", "These are calculated steps on ideal slabs, and no forecast of whether or where a film grows, even where the methods agree. A rule that we built on such steps called 22 of 50 published cases of selective deposition rightly (44%), where always saying “no selectivity” gets 25."], "doubts": ["This is one patch of 1.2 nm² of one glass, whose sites differ from each other and from other patches'."], "on_the_full_layer": {"the_layer_alone": {"room_above_the_roomiest_site_Å": 2.4, "gap_eV": {"r²SCAN+rVV10": 3.91, "HSE06-D3(BJ)": 5.05}, "band_edges_from_the_vacuum_eV": {"r²SCAN+rVV10": {"highest_filled": -5.44, "lowest_empty": -1.53}, "HSE06-D3(BJ)": {"highest_filled": -6.12, "lowest_empty": -1.07}}, "dipole_e_Å": 0.71}, "binding": {"value": {"quantity": "adsorption energy of the whole precursor, which is negative where it binds", "eV": {"r²SCAN+rVV10": -1.13, "HSE06-D3(BJ)": -1.23, "optB88-vdW": -1.18, "rev-vdW-DF2": -0.96, "ωB97M-V": -1.26}, "agreement": "The slab's 5 methods with dispersion agree on the sign, and span 0.30 eV, or 27% of r²SCAN+rVV10's value."}, "held_by": "bonding of its Hf to an inhibitor's O", "shortest_distances_Å": {"its Hf to an inhibitor's O": 2.17}, "height_of_its_Hf_above_the_undisturbed_layer's_highest_heavy_atom_Å": 1.3, "bader_charge_of_the_bound_molecule_e": -0.06}, "reactions": [{"sort": "an attack at the O that anchors the inhibitor, with a ligand going to the face's Hf", "equation": "[C₂H₃O₂]* + HfCpCl₃ → Cl* + [C₂H₃O₂]Hf(C₅H₅)Cl₂*", "outcome": "Its products didn't keep their bonds as DFT relaxed them."}], "not_searched": ["The layer leaves no site for exchange of its C₅H₅ with the face's O–H.", "The layer leaves no site for exchange of its Cl with the face's O–H.", "The clean face's reaction HfCpCl₃ → Hf(C₅H₅)Cl₂* + Cl* wasn't searched here."], "rates": {"celsius": [150, 250, 350], "gas_pressure_Pa": 10, "log10_collisions_with_a_site_per_second": [4.1, 4.1, 4.1], "the_whole_molecule": {"vibrations": "estimated", "entropy_of_adsorption_J_per_mol_K_at_250_C_and_1_bar": -201, "desorption": {"log10_prefactor_per_second_at_250_C": 18.4, "arrhenius_activation_energy_eV_at_250_C": {"r²SCAN+rVV10": 1.02, "rev-vdW-DF2": 0.85, "optB88-vdW": 1.07, "HSE06-D3(BJ)": 1.12, "ωB97M-V": 1.14}, "log10_rate_constant_per_second": {"r²SCAN+rVV10": [6.2, 8.5, 10.1], "rev-vdW-DF2": [8.2, 10.2, 11.5], "optB88-vdW": [5.6, 8.1, 9.7], "HSE06-D3(BJ)": [5.0, 7.6, 9.3], "ωB97M-V": [4.7, 7.4, 9.1], "spread": [3.5, 2.8, 2.4]}}, "log10_share_of_sites_taken_if_it_did_not_react": {"r²SCAN+rVV10": [-2.1, -4.5, -6.1], "rev-vdW-DF2": [-4.1, -6.1, -7.4], "optB88-vdW": [-1.5, -4.0, -5.7], "HSE06-D3(BJ)": [-0.9, -3.5, -5.2], "ωB97M-V": [-0.7, -3.3, -5.1], "spread": [3.4, 2.8, 2.3]}}}, "notes_on_the_results": {"doubts": ["No reaction with lasting products was found, which doesn't show that there is none."]}}, "on_the_layer_with_one_molecule_missing": {"the_layer_alone": {"room_above_the_roomiest_site_Å": 2.8, "gap_eV": {"r²SCAN+rVV10": 3.83, "HSE06-D3(BJ)": 4.96}, "band_edges_from_the_vacuum_eV": {"r²SCAN+rVV10": {"highest_filled": -5.03, "lowest_empty": -1.21}, "HSE06-D3(BJ)": {"highest_filled": -5.69, "lowest_empty": -0.74}}, "dipole_e_Å": 0.98}, "binding": {"origin": "It was proposed on the full layer, and DFT began from that layer's structures less the missing molecule, since the search here had found nothing as low.", "value": {"quantity": "adsorption energy of the whole precursor, which is negative where it binds", "eV": {"r²SCAN+rVV10": -1.14, "HSE06-D3(BJ)": -1.27, "optB88-vdW": -1.22, "rev-vdW-DF2": -0.95, "ωB97M-V": -1.3}, "agreement": "The slab's 5 methods with dispersion agree on the sign, and span 0.35 eV, or 31% of r²SCAN+rVV10's value."}, "held_by": "bonding of its Hf to an inhibitor's O", "shortest_distances_Å": {"its Hf to an inhibitor's O": 2.09}, "height_of_its_Hf_above_the_undisturbed_layer's_highest_heavy_atom_Å": 1.7, "bader_charge_of_the_bound_molecule_e": -0.09, "changes_among_the_surface's_own_bonds": "Hf76–O78 and Hf80–O130 parted"}, "reactions": [{"sort": "exchange of its C₅H₅ with the face's O–H", "equation": "O–H* + HfCpCl₃ → O–HfCl₃* + CpH"}, {"sort": "exchange of its Cl with the face's O–H", "equation": "O–H* + HfCpCl₃ → O–Hf(C₅H₅)Cl₂* + HCl"}, {"sort": "an attack at the O that anchors the inhibitor, with a ligand going to the face's Hf", "equation": "[C₂H₃O₂]* + HfCpCl₃ → Cl* + [C₂H₃O₂]Hf(C₅H₅)Cl₂*", "outcome": "DFT converged a saddle. On the way in between the inhibitors, the potential found no hump that lay above both its own top of the reaction and a level 1.1 eV under the gas.", "doubts": ["Some of these results are doubtful; see the notes after them."], "values": [{"quantity": "energy of the saddle, from the layer and the gas apart", "eV": {"r²SCAN+rVV10": 0.07, "HSE06-D3(BJ)": 0.05, "optB88-vdW": 0.02, "rev-vdW-DF2": 0.31, "ωB97M-V": -0.12}, "agreement": "The slab's 5 methods with dispersion disagree on the sign, and span 0.43 eV, about a value near zero."}, {"quantity": "barrier, from the bound precursor to the saddle", "eV": {"r²SCAN+rVV10": 1.21, "HSE06-D3(BJ)": 1.33, "optB88-vdW": 1.24, "rev-vdW-DF2": 1.26, "ωB97M-V": 1.18}, "agreement": "The slab's 5 methods with dispersion span 0.15 eV, or 12% of r²SCAN+rVV10's value."}, {"quantity": "reaction energy with all the products on the surface, from the layer and the gas apart", "eV": {"r²SCAN+rVV10": -0.29, "HSE06-D3(BJ)": -0.34, "optB88-vdW": -0.33, "rev-vdW-DF2": -0.04, "ωB97M-V": -0.47}, "agreement": "The slab's 5 methods with dispersion agree on the sign, and span 0.43 eV, or 148% of r²SCAN+rVV10's value."}], "states": [{"state": "the reaction's top", "energy_eV": 0.07, "lengths_Å": {"Hf141–O95": 2.2, "Cl152–Hf72": 2.57, "Hf141–Cl152": 3.09, "O95–Hf72": 2.88}, "height_of_its_Hf_above_the_undisturbed_layer's_highest_heavy_atom_Å": 0.4, "other_changes_among_the_surface's_own_bonds": "Hf80–O130 formed", "bonded_neighbours_Å": {"Hf72": "O66 1.92, O58 1.97, O51 2.01, O116 2.25, O94 2.28, Cl152 2.57", "O95": "C93 1.27, Hf141 2.20", "Hf141": "O108 2.15, O95 2.20, Cl153 2.39, Cl154 2.46, Cl152 3.09, C143 2.45, C142 2.48, C144 2.53, C146 2.53, C145 2.55", "Cl152": "Hf72 2.57, Hf55 2.69, Hf141 3.09"}, "bader_charges_e": {"Hf72": 2.67, "O95": -1.32, "Hf141": 2.48, "Cl152": -0.71}, "gap_eV": {"r²SCAN+rVV10": 3.13, "HSE06-D3(BJ)": 4.19}, "dipole_e_Å": 0.48}, {"state": "the products on the surface", "energy_eV": -0.29, "lengths_Å": {"Hf141–O95": 2.18, "Cl152–Hf72": 2.52, "Hf141–Cl152": 3.66, "O95–Hf72": 3.1}, "height_of_its_Hf_above_the_undisturbed_layer's_highest_heavy_atom_Å": 0.4, "other_changes_among_the_surface's_own_bonds": "Hf80–O130 formed", "bonded_neighbours_Å": {"Hf72": "O66 1.92, O58 1.97, O51 2.01, O116 2.26, O94 2.26, Cl152 2.52", "O95": "C93 1.27, Hf141 2.18", "Hf141": "O108 2.09, O95 2.18, Cl154 2.42, Cl153 2.42, C142 2.48, C145 2.48, C143 2.48, C144 2.49, C146 2.49", "Cl152": "Hf72 2.52, Hf55 2.65"}, "bader_charges_e": {"Hf72": 2.67, "O95": -1.31, "Hf141": 2.48, "Cl152": -0.7}, "gap_eV": {"r²SCAN+rVV10": 3.11, "HSE06-D3(BJ)": 4.18}, "dipole_e_Å": 0.52}], "notes_on_the_results": {"doubts": ["Its saddle wasn't followed down to the reactants and the products.", "Bonds that the equation doesn't show have changed in the reaction's top (Hf72–O108 parted), and its energy includes that.", "Bonds that the equation doesn't show have changed in the products on the surface (Hf72–O108 parted), and its energy includes that."]}}], "not_searched": ["The clean face's reaction HfCpCl₃ → Hf(C₅H₅)Cl₂* + Cl* wasn't searched here."], "rates": {"celsius": [150, 250, 350], "gas_pressure_Pa": 10, "log10_collisions_with_a_site_per_second": [4.1, 4.1, 4.1], "the_whole_molecule": {"vibrations": "estimated", "entropy_of_adsorption_J_per_mol_K_at_250_C_and_1_bar": -202, "desorption": {"log10_prefactor_per_second_at_250_C": 18.4, "arrhenius_activation_energy_eV_at_250_C": {"r²SCAN+rVV10": 1.02, "rev-vdW-DF2": 0.84, "optB88-vdW": 1.1, "HSE06-D3(BJ)": 1.16, "ωB97M-V": 1.18}, "log10_rate_constant_per_second": {"r²SCAN+rVV10": [6.2, 8.6, 10.2], "rev-vdW-DF2": [8.5, 10.4, 11.7], "optB88-vdW": [5.3, 7.8, 9.5], "HSE06-D3(BJ)": [4.6, 7.3, 9.1], "ωB97M-V": [4.4, 7.1, 8.9], "spread": [4.1, 3.3, 2.8]}}, "log10_share_of_sites_taken_if_it_did_not_react": {"r²SCAN+rVV10": [-2.1, -4.5, -6.1], "rev-vdW-DF2": [-4.3, -6.3, -7.6], "optB88-vdW": [-1.2, -3.7, -5.4], "HSE06-D3(BJ)": [-0.6, -3.2, -5.0], "ωB97M-V": [-0.4, -3.0, -4.8], "spread": [3.9, 3.3, 2.8]}}, "reactions": [{"equation": "O–H* + HfCpCl₃ → O–HfCl₃* + CpH"}, {"equation": "O–H* + HfCpCl₃ → O–Hf(C₅H₅)Cl₂* + HCl"}, {"equation": "[C₂H₃O₂]* + HfCpCl₃ → Cl* + [C₂H₃O₂]Hf(C₅H₅)Cl₂*, where the inhibitor's group is in square brackets", "note": "By r²SCAN+rVV10 at 150 °C its product mostly falls back, so its rate rests on the assumed further step, and would be higher if that is quicker.", "vibrations": "estimated", "over_its_transition_state_from_the_bound_molecule": {"log10_prefactor_per_second_at_250_C": 11.6, "log10_rate_constant_per_second": {"r²SCAN+rVV10": [-2.6, 0.1, 1.9], "rev-vdW-DF2": [-3.2, -0.4, 1.6], "optB88-vdW": [-2.9, -0.1, 1.7], "HSE06-D3(BJ)": [-4.0, -1.0, 1.0], "ωB97M-V": [-2.2, 0.5, 2.2], "spread": [1.8, 1.5, 1.2]}}, "log10_rate_per_site_per_second_if_it_were_the_only_reaction": {"r²SCAN+rVV10": [-13.3, -13.7, -14.0], "rev-vdW-DF2": [-16.2, -16.1, -16.0], "optB88-vdW": [-12.7, -13.3, -13.6], "HSE06-D3(BJ)": [-12.8, -13.2, -13.6], "ωB97M-V": [-11.2, -11.9, -12.5], "spread": [5.0, 4.2, 3.5]}}]}}, "run_times": ["annealing of the layer with the learned potential PET-MAD and D3(BJ), 2 runs (140 to 145 atoms): 490 to 502 s each on 16 vCPUs (AMD EPYC).", "search for the precursor's poses on the layer with the learned potential PET-MAD and D3(BJ), 2 runs (154 to 159 atoms): 975 to 1,217 s each on 16 vCPUs (AMD EPYC, Intel Xeon).", "search for the precursor's reaction in the layer with the learned potential PET-MAD and D3(BJ), 5 runs (154 to 159 atoms): 1,890 to 4,437 s each on 16 vCPUs (AMD EPYC, Intel Xeon).", "r²SCAN+rVV10 relaxation of a molecule in the DFT code, with the learned potential PET-MAD choosing the steps, 3 runs (2 to 14 atoms): 15 to 64 s each on 8 vCPUs (AMD EPYC).", "r²SCAN+rVV10 single point of a molecule in the DFT code, with a search for lower electronic states, 3 runs (2 to 14 atoms): 16 to 63 s each on 8 vCPUs (AMD EPYC).", "r²SCAN+rVV10 relaxation, with the learned potential PET-MAD choosing the steps, 22 runs (140 to 159 atoms): 30 to 959 s each on 16 vCPUs (AMD EPYC, Intel Xeon).", "anneals by molecular dynamics, and relaxations with a learned potential, and not DFT, 7 runs (154 to 159 atoms): 79 to 160 s each on one shared H100.", "r²SCAN+rVV10 single point, with a search for lower electronic states, 18 runs (140 to 159 atoms): 133 to 875 s each on 16 vCPUs (AMD EPYC, Intel Xeon).", "rev-vdW-DF2 single point, with a search for lower electronic states, 8 runs (140 to 159 atoms): 62 to 229 s each on 16 vCPUs (AMD EPYC, Intel Xeon).", "optB88-vdW single point, with a search for lower electronic states, 8 runs (140 to 159 atoms): 64 to 129 s each on 16 vCPUs (AMD EPYC).", "HSE06-D3(BJ) single point, with a search for lower electronic states, 2 runs (140 to 145 atoms): 21 to 23 s each on one H200.", "ωB97M-V single point, with a search for lower electronic states (145 atoms): 51 s on one H100.", "rev-vdW-DF2 single point of a molecule in the DFT code, with a search for lower electronic states, 3 runs (2 to 14 atoms): 15 to 131 s each on 8 vCPUs (AMD EPYC, Intel Xeon).", "optB88-vdW single point of a molecule in the DFT code, with a search for lower electronic states, 3 runs (2 to 14 atoms): 11 to 129 s each on 8 vCPUs (AMD EPYC, Intel Xeon).", "HSE06-D3(BJ) single point of a molecule in the DFT code, with a search for lower electronic states (14 atoms): 14 s on one H100.", "ωB97M-V single point of a molecule in the DFT code, with a search for lower electronic states (14 atoms): 28 s on one H100.", "HSE06-D3(BJ) single point, with a search for lower electronic states, 6 runs (140 to 159 atoms): 442 to 1,854 s each on 16 vCPUs (AMD EPYC, Intel Xeon).", "ωB97M-V single point, with a search for lower electronic states, 5 runs (140 to 159 atoms): 1,886 to 4,680 s each on 16 vCPUs (AMD EPYC, Intel Xeon).", "r²SCAN+rVV10 search for a saddle in the DFT code, with the learned potential PET-MAD choosing the steps, 3 runs (154 atoms): 402 to 525 s each on 16 vCPUs (AMD EPYC).", "r²SCAN+rVV10 held relaxation, with the learned potential PET-MAD choosing the steps (154 atoms): 92 s on 16 vCPUs (AMD EPYC).", "ωB97M-V single point, with a search for lower electronic states (140 atoms): 54 s on one H200.", "HSE06-D3(BJ) single point of a molecule in the DFT code, with a search for lower electronic states, 2 runs (2 to 11 atoms): 14 to 21 s each on 8 vCPUs (AMD EPYC).", "ωB97M-V single point of a molecule in the DFT code, with a search for lower electronic states, 2 runs (2 to 11 atoms): 35 to 65 s each on 8 vCPUs (AMD EPYC).", "rev-vdW-DF2 single points on 10 structures in the DFT code, with a search for lower electronic states (154 atoms): 2,222 s on 16 vCPUs (Intel Xeon).", "optB88-vdW single points on 10 structures in the DFT code, with a search for lower electronic states (154 atoms): 679 s on 16 vCPUs (AMD EPYC).", "HSE06-D3(BJ) single points on 10 structures in the DFT code, with a search for lower electronic states (154 atoms): 15,530 s on 16 vCPUs (Intel Xeon).", "ωB97M-V single points on 10 structures in the DFT code, with a search for lower electronic states (154 atoms): 39,752 s on 16 vCPUs (Intel Xeon).", "r²SCAN+rVV10 force constants by finite differences in the DFT code, 3 runs (140 to 154 atoms): 299 to 2,896 s each on 16 vCPUs (AMD EPYC, Intel Xeon).", "r²SCAN+rVV10 force constants by finite differences in the DFT code (14 atoms): 839 s on 8 vCPUs (Intel Xeon).", "a run of the DFT code that needed more memory (154 atoms): 1,483 s on 16 vCPUs (Intel Xeon).", "ωB97M-V single point, with a search for lower electronic states (154 atoms): 1,318 s on 32 vCPUs (AMD EPYC)."]}